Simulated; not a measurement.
{"material": "amorphous SiO₂/largely crystalline HfO₂ with an oxide layer of 50% La and 50% Th", "family": "dipole layers between amorphous silica and largely crystalline hafnia", "design": {"dopant": "Th", "codopant": "La", "share": 50}, "added_cations_1e14_per_cm2": {"La": 3.63, "Th": 3.63}, "method": "Learned potentials made this structure. NEP89 quenched the two films, and PET-MAD relaxed them, and then, with every mass set to 25 u, melted the middle of the stack at 5000 K, held it at 3200 K for 4.5 ps, cooled it to 1400 K in 9 ps and then to 100 K, and relaxed it. r²SCAN at 500 eV (PAW, Γ point, dipole correction) then relaxed it for up to 12 steps, towards 0.12 eV/Å. Atoms tagged 0 stayed where the potentials put them, and those tagged 2 moved as one body. The undoped stacks' and crystalline oxides' values were calculated beforehand in the DFT code, with the same PAW files. A threshold shift is the vacuum step of a blank, which is the same stack with a layer of HfO₂, less this stack's.", "check_against_measurements": "This method missed its check: for six elements, differences between mean shifts were 0.32 V off, where 0.25 was allowed and predicting no change gives 0.44. That supports a large change's direction, and not its size. The other quantities are unchecked. No measured shift was compared for Th.", "limits": "There is no silicon channel, gate metal or fixed charge, and the layer was put at the interface by hand. The potentials have no explicit long-range electrostatics. PET-MAD's energies favour large dipoles more than r²SCAN's do, so it probably exaggerates differences between layers. The slab's free faces can set its gap. The melt's height is fixed by an assumed volume for each oxide, which the added thickness mostly repeats.", "note": "This is one small glass. Its step scatters from glass to glass by 0.6 to 1.2 V, depending on the layer, so only the mean of many is a prediction. A state's shares are as the DFT code divides it among the atoms, and another division would give other shares.", "zero_of_the_shifts": "The blank only adds HfO₂ to HfO₂, which should shift nothing, yet its vacuum step lies 0.26 ± 0.05 V from that of the stack with no layer, for an unknown cause. So the zero of these shifts is unsure by about that much, and those from the blank were mostly more negative than the measured ones.", "threshold_shift_of_all_cells_V": {"mean": -0.472, "standard_error": 0.069, "cells": 128, "mean_from_the_stack_with_no_layer": -0.207}, "r2SCAN": {"vacuum_step_hafnia_less_silica_eV": -0.557, "slab_gap_eV": 3.903, "highest_filled_state_shares": {"O": 0.94, "Si": 0.0, "Hf": 0.05, "La": 0.0, "Th": 0.0}, "lowest_empty_state_shares": {"O": 0.11, "Si": 0.01, "Hf": 0.01, "La": 0.86, "Th": 0.01}, "threshold_shift_V": -0.411, "largest_force_left_eV_per_angstrom": 0.062, "dopants": {"La": {"effective_coordination_number": 4.97, "oxygen_bond_angstrom": 2.424, "share_of_its_oxygens_on_Si": 0.75, "share_of_its_oxygens_on_Hf": 0.35}, "Th": {"effective_coordination_number": 6.13, "oxygen_bond_angstrom": 2.362, "share_of_its_oxygens_on_Si": 0.52, "share_of_its_oxygens_on_Hf": 0.6}}, "Si_O_Si_bridges": 37, "oxygens_on_one_Si": 22, "O_O_bonds": 0}, "structure_from_the_learned_potentials": {"cell_angstrom": [10.5, 10.5, 30.0], "elements": "O O O Si O O Si O O Si Si Si O O Si Si O Si O Si O Si Si Si O O Si O Si O O O Si Si O O Si O O Si O O Si O O O O O O O O O O Si O Si Si O O Si O O O O O O O O Si O O O O Hf Hf O O O O O O O O Hf Hf O O Hf O O O Hf O O O O Hf Hf O O O O Hf O Hf O O O Hf O Hf Hf O O O O O Hf Hf Hf O O O Hf Hf O O Hf O Hf O O O Hf O Hf O O O O Hf O Hf O O O La O O Th Th O Th O La Th O O La O O O O La O O", "tags": "0110111100111100010000100000110111010111101111010000110011100111100010102121122122212112121111111122221112222122121112211221221112222211211222111111111111111111111111", "positions_angstrom": [[9.99, 1.163, 5.513], [6.72, 0.798, 11.249], [3.873, 9.297, 15.659], [6.334, 0.602, 7.303], [10.382, 8.295, 9.46], [1.682, 3.789, 12.732], [7.732, 0.735, 16.103], [0.463, 9.077, 11.954], [8.33, 4.993, 8.006], [7.31, 4.896, 9.27], [10.352, 1.765, 9.428], [5.808, 7.59, 9.84], [0.523, 0.326, 9.8], [0.56, 2.719, 10.526], [10.016, 8.405, 7.894], [2.273, 7.023, 7.123], [2.165, 5.665, 6.225], [8.058, 4.407, 12.272], [5.89, 4.426, 8.589], [10.462, 2.546, 6.302], [2.137, 4.033, 8.294], [7.879, 7.685, 6.08], [5.019, 10.245, 16.34], [8.198, 4.75, 6.389], [9.816, 9.944, 7.393], [5.176, 10.099, 6.751], [4.969, 8.501, 6.973], [7.59, 0.715, 6.285], [6.102, 9.906, 12.008], [7.01, 6.527, 9.564], [8.616, 7.689, 7.517], [4.62, 4.621, 12.638], [0.616, 4.018, 11.509], [10.383, 9.518, 10.529], [2.608, 6.528, 8.648], [7.632, 4.209, 10.679], [9.007, 10.452, 6.068], [4.7, 10.441, 12.58], [3.401, 4.705, 10.403], [7.764, 0.461, 10.046], [7.106, 9.386, 13.142], [3.49, 7.952, 6.529], [4.008, 5.662, 11.548], [8.767, 9.827, 10.684], [8.74, 1.713, 9.703], [9.93, 9.368, 20.468], [8.546, 9.016, 5.316], [7.232, 3.499, 13.34], [6.987, 0.029, 8.668], [0.841, 7.789, 7.172], [8.214, 6.169, 5.546], [1.482, 3.083, 5.942], [4.832, 6.787, 10.818], [0.635, 5.226, 15.483], [6.249, 7.796, 6.235], [5.566, 3.624, 7.19], [2.21, 5.164, 9.432], [7.839, 5.904, 12.857], [8.947, 1.504, 15.346], [2.477, 4.132, 6.71], [10.492, 2.224, 7.885], [8.188, 9.8, 16.647], [6.207, 8.85, 10.76], [0.067, 8.643, 14.777], [2.957, 6.46, 12.51], [5.664, 2.043, 7.503], [4.088, 3.887, 6.562], [4.992, 8.235, 8.562], [0.778, 0.63, 17.911], [6.736, 4.058, 6.142], [0.919, 5.235, 10.442], [9.41, 3.754, 5.959], [3.511, 0.426, 22.67], [8.957, 0.539, 20.507], [2.099, 5.683, 23.155], [2.869, 7.204, 18.478], [9.952, 4.152, 15.233], [8.72, 2.184, 24.634], [8.722, 9.18, 24.636], [5.365, 7.091, 19.587], [0.984, 0.433, 22.87], [6.235, 3.934, 22.87], [0.662, 9.184, 24.682], [3.088, 5.055, 14.061], [10.016, 0.432, 24.262], [3.468, 6.684, 15.242], [5.491, 3.687, 17.842], [2.1, 9.183, 23.155], [5.567, 9.058, 17.362], [8.721, 5.684, 24.637], [4.582, 9.465, 20.093], [9.034, 3.757, 20.675], [7.164, 0.35, 19.287], [1.044, 1.856, 16.787], [7.822, 3.716, 19.054], [5.626, 6.266, 16.986], [3.562, 7.621, 20.464], [6.363, 2.238, 19.136], [8.763, 7.427, 22.677], [3.47, 9.181, 24.628], [8.764, 0.428, 22.679], [0.661, 2.184, 24.683], [4.142, 7.541, 16.92], [7.374, 1.874, 17.244], [1.313, 5.669, 18.896], [6.236, 0.435, 22.869], [3.51, 3.93, 22.672], [0.982, 3.933, 22.867], [4.763, 7.433, 24.257], [2.489, 5.734, 20.798], [7.351, 9.184, 23.162], [2.098, 2.184, 23.154], [7.433, 8.988, 21.06], [5.909, 2.183, 24.683], [4.655, 4.077, 15.103], [4.525, 0.954, 17.268], [7.869, 7.572, 18.771], [4.763, 0.432, 24.255], [10.016, 3.932, 24.261], [3.151, 0.456, 20.486], [2.366, 2.246, 21.117], [0.985, 7.432, 22.869], [6.236, 7.434, 22.872], [3.614, 3.776, 20.511], [4.763, 3.933, 24.256], [5.91, 5.682, 24.684], [2.065, 0.654, 18.873], [6.48, 5.42, 18.748], [8.026, 5.692, 20.874], [7.35, 2.184, 23.162], [3.468, 2.181, 24.625], [3.47, 5.684, 24.626], [0.663, 5.682, 24.681], [10.015, 7.432, 24.261], [4.547, 1.928, 19.944], [8.986, 7.593, 20.548], [3.512, 7.429, 22.67], [7.459, 2.254, 21.003], [2.308, 9.11, 21.039], [8.76, 3.931, 22.679], [7.35, 5.684, 23.164], [5.91, 9.185, 24.683], [6.391, 8.97, 19.316], [7.888, 4.942, 16.953], [1.932, 4.181, 15.585], [10.043, 2.11, 20.981], [2.072, 8.372, 13.845], [0.634, 9.668, 17.271], [5.437, 4.466, 20.208], [9.592, 8.142, 16.884], [3.579, 2.908, 16.858], [8.211, 7.135, 15.281], [9.316, 3.149, 17.297], [9.848, 1.115, 18.561], [5.094, 2.133, 13.384], [6.897, 5.358, 15.114], [10.419, 4.241, 19.196], [6.203, 0.459, 15.389], [8.869, 8.067, 13.187], [1.063, 6.147, 14.251], [3.087, 1.887, 14.594], [2.742, 4.113, 18.687], [0.02, 7.023, 19.401], [0.821, 2.136, 14.439], [9.671, 4.094, 12.247], [0.521, 5.961, 16.928]]}, "structure_after_r2SCAN": {"cell_angstrom": [10.5, 10.5, 30.0], "elements": "O O O Si O O Si O O Si Si Si O O Si Si O Si O Si O Si Si Si O O Si O Si O O O Si Si O O Si O O Si O O Si O O O O O O O O O O Si O Si Si O O Si O O O O O O O O Si O O O O Hf Hf O O O O O O O O Hf Hf O O Hf O O O Hf O O O O Hf Hf O O O O Hf O Hf O O O Hf O Hf Hf O O O O O Hf Hf Hf O O O Hf Hf O O Hf O Hf O O O Hf O Hf O O O O Hf O Hf O O O La O O Th Th O Th O La Th O O La O O O O La O O", "tags": "0110111100111100010000100000110111010111101111010000110011100111100010102121122122212112121111111122221112222122121112211221221112222211211222111111111111111111111111", "positions_angstrom": [[9.99, 1.163, 5.513], [6.68, 0.84, 11.196], [3.397, 9.313, 15.592], [6.334, 0.602, 7.303], [10.345, 8.277, 9.464], [1.651, 3.753, 12.622], [7.323, 0.667, 15.721], [0.406, 9.138, 11.952], [8.33, 4.993, 8.006], [7.31, 4.896, 9.27], [10.349, 1.729, 9.404], [5.788, 7.626, 9.858], [0.522, 0.288, 9.745], [0.593, 2.663, 10.48], [10.016, 8.405, 7.894], [2.273, 7.023, 7.123], [2.165, 5.665, 6.225], [7.984, 4.281, 12.193], [5.89, 4.426, 8.589], [10.462, 2.546, 6.302], [2.137, 4.033, 8.294], [7.879, 7.685, 6.08], [4.647, 10.198, 16.159], [8.198, 4.75, 6.389], [9.816, 9.944, 7.393], [5.176, 10.099, 6.751], [4.969, 8.501, 6.973], [7.59, 0.715, 6.285], [6.045, 9.962, 11.941], [6.943, 6.497, 9.625], [8.616, 7.689, 7.517], [4.583, 5.07, 12.799], [0.56, 3.971, 11.435], [10.356, 9.521, 10.51], [2.608, 6.528, 8.648], [7.66, 4.1, 10.588], [9.007, 10.452, 6.068], [4.568, 10.423, 12.365], [3.407, 4.82, 10.473], [7.748, 0.475, 10.04], [6.989, 9.484, 13.131], [3.49, 7.952, 6.529], [3.884, 5.903, 11.596], [8.755, 9.851, 10.68], [8.746, 1.702, 9.68], [9.363, 9.289, 20.245], [8.546, 9.016, 5.316], [7.007, 3.463, 13.19], [6.987, 0.029, 8.668], [0.841, 7.789, 7.172], [8.214, 6.169, 5.546], [1.482, 3.083, 5.942], [4.692, 7.029, 10.857], [0.211, 5.136, 15.239], [6.249, 7.796, 6.235], [5.566, 3.624, 7.19], [2.214, 5.165, 9.443], [7.784, 5.812, 12.657], [8.525, 1.414, 14.934], [2.477, 4.132, 6.71], [10.492, 2.224, 7.885], [7.776, 9.762, 16.315], [6.31, 8.872, 10.73], [-0.322, 8.53, 14.661], [2.654, 6.566, 12.418], [5.664, 2.043, 7.503], [4.088, 3.887, 6.562], [4.992, 8.235, 8.562], [0.291, 0.579, 17.64], [6.736, 4.058, 6.142], [0.859, 5.196, 10.381], [9.41, 3.754, 5.959], [2.922, 0.352, 22.371], [8.453, 0.497, 20.228], [1.51, 5.608, 22.856], [2.233, 7.158, 18.249], [9.534, 4.058, 14.98], [8.131, 2.11, 24.336], [8.133, 9.106, 24.337], [4.691, 7.124, 18.952], [0.395, 0.359, 22.571], [5.646, 3.86, 22.571], [0.073, 9.109, 24.383], [2.735, 5.097, 13.976], [9.426, 0.358, 23.963], [2.97, 6.683, 15.207], [4.887, 3.578, 17.629], [1.511, 9.108, 22.856], [5.265, 8.962, 17.044], [8.132, 5.61, 24.338], [4.062, 9.399, 19.824], [8.403, 3.684, 20.383], [6.737, 0.227, 18.934], [0.493, 1.787, 16.483], [7.189, 3.587, 18.76], [5.13, 6.124, 16.62], [2.977, 7.575, 20.164], [5.82, 2.03, 18.722], [8.174, 7.353, 22.378], [2.881, 9.106, 24.329], [8.174, 0.354, 22.38], [0.072, 2.109, 24.384], [3.742, 7.494, 16.877], [6.959, 1.811, 16.862], [0.761, 5.602, 18.65], [5.647, 0.361, 22.57], [2.921, 3.856, 22.373], [0.393, 3.858, 22.568], [4.174, 7.358, 23.958], [1.862, 5.672, 20.537], [6.762, 9.11, 22.864], [1.509, 2.11, 22.856], [6.852, 8.883, 20.79], [5.32, 2.109, 24.384], [4.122, 3.823, 14.91], [4.332, 0.887, 17.216], [7.337, 7.516, 18.509], [4.174, 0.358, 23.956], [9.426, 3.858, 23.962], [2.65, 0.426, 20.189], [1.803, 2.158, 20.817], [0.396, 7.358, 22.57], [5.647, 7.36, 22.573], [3.059, 3.743, 20.234], [4.174, 3.858, 23.957], [5.321, 5.608, 24.385], [1.687, 0.718, 18.465], [5.875, 5.287, 18.38], [7.459, 5.616, 20.605], [6.761, 2.11, 22.863], [2.879, 2.107, 24.326], [2.881, 5.61, 24.328], [0.074, 5.607, 24.382], [9.426, 7.358, 23.962], [4.055, 1.926, 19.73], [8.434, 7.511, 20.279], [2.923, 7.354, 22.371], [6.886, 2.13, 20.691], [1.758, 9.068, 20.708], [8.171, 3.857, 22.38], [6.762, 5.609, 22.865], [5.321, 9.111, 24.384], [5.886, 8.906, 19.046], [7.367, 4.851, 16.656], [1.515, 4.12, 15.402], [9.477, 2.089, 20.743], [1.762, 8.393, 13.867], [0.156, 9.586, 17.106], [4.732, 4.711, 19.952], [9.086, 8.051, 16.7], [2.974, 2.691, 16.672], [7.78, 7.092, 15.024], [8.815, 3.137, 17.038], [9.399, 1.089, 18.334], [4.568, 2.033, 13.284], [6.459, 5.348, 14.75], [9.795, 4.199, 18.915], [5.728, 0.42, 15.107], [8.66, 8.016, 13.005], [0.666, 6.05, 14.01], [2.609, 1.586, 14.487], [2.147, 4.018, 18.411], [-0.562, 6.952, 19.099], [0.291, 2.03, 14.161], [9.608, 3.894, 12.194], [0.009, 5.866, 16.672]]}, "run_times": ["melt and quench of 2 cells with the learned potential PET-MAD, 64 runs (166 atoms): 2,621 to 6,286 s each on 4 vCPUs (AMD EPYC, Intel Xeon).", "r²SCAN relaxation, 128 runs (166 atoms): 142 to 2,035 s each on 16 vCPUs (AMD EPYC, Intel Xeon).", "HSE06 single point, 4 runs (166 atoms): 445 to 639 s each on 16 vCPUs (AMD EPYC)."]}